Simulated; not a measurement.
{"formula": "K4CdV5O15Cl", "space_group": "P4", "property": "spin–orbit splittings at the band edges", "method": {"name": "r²SCAN with spin–orbit coupling", "program": "dft", "known_error": "In our tests on 11 semiconductors with no atom heavier than tellurium, r²SCAN's split-off energies were typically 5% under the measured ones (in Carrier and Wei, arXiv:cond-mat/0403409), while its gaps are usually too narrow, and its spin splittings have had only one test against measurement (Sakano et al., arXiv:1205.3005)."}, "notes": ["The bands, and so the gap, were made self-consistent with spin–orbit coupling, with no atom moved.", "The remaining notes are on the crystal's structure and ground state.", "In our tests on thirteen oxides of pentavalent V, the gap in r²SCAN was from 13% narrower than the measured one to 30% wider, and more often wider."], "structure": {"cell": {"a": 9.086, "c": 5.341}, "sites": [["K", "4d", 0.1647, 0.3258, 0], ["Cd", "1a", 0, 0, 0.4142], ["V", "1b", 0.5, 0.5, 0.4506], ["V", "4d", 0.1441, 0.6158, 0.4774], ["O", "1b", 0.5, 0.5, 0.7472], ["O", "2c", 0, 0.5, 0.3564], ["O", "4d", 0.1239, 0.7879, 0.3736], ["O", "4d", 0.1435, 0.6124, 0.7836], ["O", "4d", 0.3074, 0.543, 0.3558], ["Cl", "1a", 0, 0, 0.899]], "relaxed_in": "r²SCAN", "starting_structure": "a measured one from the Crystallography Open Database"}, "values": {"r²SCAN_gap_without_the_coupling_eV": 2.42, "r²SCAN_gap_with_the_coupling_eV": 2.42, "valence_top_at": "A", "conduction_bottom_at": "Z", "valence_spin_splitting_meV": 0, "valence_spin_splitting_coefficient_α_eV_Å": "under 0.05", "conduction_spin_splitting_meV": 0, "conduction_spin_splitting_coefficient_α_eV_Å": "under 0.05"}, "ground_state": {"method": "r²SCAN", "program": "dft", "energy_above_hull_meV_per_atom": 0, "magnetic_order": "none"}, "notes_on_the_results": {"notes": ["Without the coupling, neither edge is a threefold level that lies clear of the other bands, so no split-off energy is given.", "Spins at the valence edge: the band's two branches lie within 1 meV of each other. Near A they have no splitting that is linear in k, or one with a coefficient under 0.05 eV Å. The fit gives about 0.006, which is too small to be resolved here.", "Spins at the conduction edge: the band's two branches lie within 1 meV of each other. Near Z they have no splitting that is linear in k, or one with a coefficient under 0.05 eV Å."]}, "run_times": {"this_property": ["r²SCAN+SOC single point with band energies (26 atoms, 24 k-points, with a search for the band edges over many further k-points): 88 s on 16 vCPUs (AMD EPYC)."]}}